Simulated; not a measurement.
{"material": "amorphous SiO₂/largely crystalline HfO₂ with an oxide layer of 50% Nd and 50% P", "family": "dipole layers between amorphous silica and largely crystalline hafnia", "design": {"dopant": "Nd", "codopant": "P", "share": 50}, "added_cations_1e14_per_cm2": {"Nd": 3.63, "P": 3.63}, "method": "Learned potentials made this structure. NEP89 quenched the two films, and PET-MAD relaxed them, and then, with every mass set to 25 u, melted the middle of the stack at 5000 K, held it at 3200 K for 4.5 ps, cooled it to 1400 K in 9 ps and then to 100 K, and relaxed it. r²SCAN in our DFT code at 500 eV (PAW, Γ point, dipole correction) then relaxed it for up to 12 steps, towards 0.12 eV/Å. Atoms tagged 0 stayed where the potentials put them, and those tagged 2 moved as one body. The undoped stacks' and crystalline oxides' values were calculated beforehand in our DFT code, with the same PAW files. A threshold shift is the vacuum step of a blank, which is the same stack with a layer of HfO₂, less this stack's. The learned potential is poor for open 4f shells, so it melted La in place of Nd, and only the DFT relaxation tells the two apart. There Nd is trivalent, with its 4f electrons held in the core, so their levels are left out of the gap. In trials with P alone, no chain of bonds joined the silica to the hafnia in 3 of 16 cells. The shift of such a cell is that of two separate faces with the oxide between them, and not of a bonded gate stack.", "check_against_measurements": "This method missed its check: for six elements, differences between mean shifts were 0.32 V off, where 0.25 was allowed and predicting no change gives 0.44. That supports a large change's direction, and not its size. The other quantities are unchecked. No measured shift was compared for Nd. No measured shift was compared for P.", "limits": "There is no silicon channel, gate metal or fixed charge, and the layer was put at the interface by hand. The potentials have no explicit long-range electrostatics. PET-MAD's energies favour large dipoles more than r²SCAN's do, so it probably exaggerates differences between layers. The slab's free faces can set its gap. The melt's height is fixed by an assumed volume for each oxide, which the added thickness mostly repeats.", "note": "This is one small glass. Its step scatters from glass to glass by 0.6 to 1.2 V, depending on the layer, so only the mean of many is a prediction. A state's shares are as our DFT code divides it among the atoms, and another division would give other shares.", "caution": "Some of these results are doubtful; see the notes after them.", "zero_of_the_shifts": "The blank only adds HfO₂ to HfO₂, which should shift nothing, yet its vacuum step lies 0.26 ± 0.05 V from that of the stack with no layer, for an unknown cause. So the zero of these shifts is unsure by about that much, and those from the blank were mostly more negative than the measured ones.", "threshold_shift_of_all_cells_V": {"mean": -0.519, "standard_error": 0.081, "cells": 128, "mean_from_the_stack_with_no_layer": -0.254}, "r2SCAN": {"vacuum_step_hafnia_less_silica_eV": -0.679, "slab_gap_eV": 4.179, "highest_filled_state_shares": {"Si": 0.0, "O": 0.96, "Hf": 0.04, "P": 0.0, "Nd": 0.01}, "lowest_empty_state_shares": {"Si": 0.0, "O": 0.47, "Hf": 0.44, "P": 0.0, "Nd": 0.09}, "threshold_shift_V": -1.626, "largest_force_left_eV_per_angstrom": 0.104, "dopants": {"Nd": {"effective_coordination_number": 5.6, "oxygen_bond_angstrom": 2.421, "share_of_its_oxygens_on_Si": 0.13, "share_of_its_oxygens_on_Hf": 0.74}, "P": {"effective_coordination_number": 3.96, "oxygen_bond_angstrom": 1.538, "share_of_its_oxygens_on_Si": 0.31, "share_of_its_oxygens_on_Hf": 0.5}}, "Si_O_Si_bridges": 43, "oxygens_on_one_Si": 10, "O_O_bonds": 0}, "structure_from_the_learned_potentials": {"cell_angstrom": [10.5, 10.5, 30.0], "elements": "Si O Si Si Si O O Si O O Si O O O O O Si O Si O O O O Si O Si Si O O O O Si O O O Si Si Si O O O Si Si Si Si O Si O O O O O O Si O O Si O O O O O O O O O Si O O Si O O Hf Hf O O O O Hf O Hf O O O O O O O Hf O O O O Hf Hf O O O Hf Hf O O Hf Hf O O O Hf O O O O O O O Hf Hf O Hf O O O O O O O O Hf O Hf O Hf Hf O O Hf O Hf O Hf O Hf Hf O P O O O P O O O O O O O O O Nd Nd O O O P O P Nd Nd", "tags": "000101000001100001110101011000110100001110110110101011000011010011101011212221211122111211212222122122212211221122212211112211121211211221221111111111111111111111111111", "positions_angstrom": [[4.517, 4.554, 6.227], [3.075, 4.313, 6.92], [4.161, 9.939, 6.244], [6.961, 7.948, 12.043], [8.043, 7.101, 6.31], [4.407, 0.786, 10.236], [4.951, 3.144, 5.57], [3.866, 0.668, 8.725], [1.1, 3.578, 8.587], [8.564, 9.489, 8.675], [5.426, 1.963, 6.587], [9.368, 0.28, 10.899], [10.035, 5.017, 12.795], [9.339, 2.092, 8.315], [1.422, 2.11, 6.48], [8.844, 5.83, 5.713], [1.598, 0.598, 7.06], [5.379, 4.911, 12.286], [2.218, 10.078, 13.247], [7.51, 8.87, 10.867], [9.036, 8.365, 6.371], [5.829, 3.086, 10.38], [6.899, 2.22, 7.153], [8.912, 6.096, 13.401], [2.257, 0.732, 8.539], [5.242, 4.578, 10.664], [8.138, 10.123, 10.078], [7.51, 6.721, 7.807], [4.508, 1.939, 7.941], [8.569, 0.456, 6.418], [5.376, 7.675, 11.78], [4.096, 7.817, 12.769], [5.689, 4.797, 7.334], [3.013, 3.986, 13.537], [2.621, 10.382, 6.024], [6.006, 6.187, 8.106], [9.541, 4.578, 6.428], [8.461, 1.982, 6.934], [3.581, 4.572, 10.815], [5.806, 5.742, 9.674], [4.653, 8.104, 14.261], [9.264, 9.726, 7.208], [5.816, 1.494, 10.63], [3.723, 4.884, 12.444], [1.624, 3.633, 7.034], [9.6, 10.002, 13.363], [10.199, 0.603, 12.234], [5.227, 0.574, 5.772], [8.174, 5.428, 14.672], [0.638, 4.596, 6.169], [10.165, 2.18, 12.588], [5.017, 7.252, 7.385], [3.22, 6.435, 12.832], [5.962, 8.978, 14.595], [9.304, 4.631, 8.062], [4.519, 5.859, 5.236], [5.155, 7.275, 5.759], [0.322, 10.137, 7.253], [10.385, 1.133, 16.877], [3.177, 9.074, 12.391], [6.736, 7.377, 5.375], [4.672, 1.577, 17.663], [4.384, 8.617, 5.337], [4.37, 9.854, 7.883], [9.846, 7.447, 13.82], [9.713, 3.652, 10.505], [9.462, 3.583, 12.1], [8.979, 3.137, 5.912], [2.861, 0.638, 14.21], [10.008, 3.449, 8.947], [5.987, 0.995, 12.196], [7.959, 3.572, 12.622], [3.692, 2.92, 23.244], [5.631, 4.657, 20.855], [8.935, 1.509, 22.759], [3.694, 1.548, 24.718], [1.945, 4.038, 22.942], [4.035, 3.226, 21.136], [0.193, 2.923, 23.24], [5.426, 3.893, 18.936], [4.156, 5.384, 18.096], [0.915, 8.77, 17.949], [5.44, 1.509, 22.758], [3.69, 6.808, 24.689], [7.673, 10.351, 17.476], [10.313, 3.568, 17.634], [4.154, 5.899, 20.166], [1.947, 9.294, 22.93], [5.428, 9.698, 20.65], [7.216, 5.783, 20.237], [7.192, 4.368, 24.763], [10.3, 2.717, 20.971], [3.689, 4.366, 24.764], [0.196, 8.178, 23.21], [5.44, 5.516, 24.328], [8.941, 4.035, 22.947], [2.726, 3.965, 18.547], [3.698, 9.604, 24.748], [8.945, 0.253, 24.336], [3.732, 2.337, 19.387], [5.44, 4.036, 22.952], [0.194, 4.368, 24.757], [7.195, 8.174, 23.214], [6.708, 8.164, 17.864], [0.192, 6.808, 24.682], [5.438, 6.763, 22.736], [5.291, 8.947, 18.871], [8.524, 1.674, 20.578], [5.45, 9.292, 22.933], [1.945, 6.768, 22.732], [1.535, 5.08, 20.694], [0.489, 6.398, 16.972], [7.19, 1.55, 24.72], [0.197, 9.605, 24.748], [0.194, 1.549, 24.709], [8.851, 7.032, 20.494], [3.696, 8.175, 23.212], [7.19, 6.808, 24.691], [9.617, 9.887, 17.809], [9.692, 5.426, 19.567], [7.184, 8.394, 21.104], [1.383, 2.949, 15.828], [8.936, 6.764, 22.733], [7.199, 9.605, 24.754], [7.15, 3.108, 21.203], [9.484, 2.979, 15.38], [0.342, 7.918, 20.988], [1.944, 5.516, 24.321], [6.932, 3.023, 16.516], [7.19, 2.922, 23.245], [9.735, 0.17, 19.632], [6.679, 1.508, 17.945], [8.942, 5.516, 24.323], [1.767, 1.88, 19.443], [3.573, 8.428, 21.139], [5.447, 0.254, 24.337], [1.948, 1.511, 22.757], [2.299, 6.818, 20.62], [8.945, 9.293, 22.931], [1.948, 0.254, 24.334], [3.667, 4.853, 16.203], [0.764, 3.784, 19.517], [7.676, 3.415, 14.678], [9.719, 9.091, 15.716], [6.272, 1.238, 13.69], [7.061, 8.78, 13.432], [8.181, 2.538, 18.816], [6.014, 6.307, 17.682], [1.516, 7.465, 17.354], [1.244, 0.195, 12.101], [3.852, 0.48, 20.322], [7.904, 6.641, 12.244], [1.217, 9.011, 14.113], [5.658, 2.582, 14.104], [6.697, 0.679, 19.952], [2.446, 7.621, 16.162], [7.722, 1.32, 14.064], [8.61, 8.031, 18.617], [7.989, 4.777, 18.132], [3.634, 2.388, 15.515], [6.533, 8.562, 15.977], [7.036, 0.795, 9.857], [2.455, 6.9, 18.513], [0.027, 2.599, 16.45], [5.57, 0.105, 14.501], [10.183, 8.912, 14.314], [1.872, 5.542, 15.066], [1.605, 10.48, 20.652]]}, "structure_after_r2SCAN": {"cell_angstrom": [10.5, 10.5, 30.0], "elements": "Si O Si Si Si O O Si O O Si O O O O O Si O Si O O O O Si O Si Si O O O O Si O O O Si Si Si O O O Si Si Si Si O Si O O O O O O Si O O Si O O O O O O O O O Si O O Si O O Hf Hf O O O O Hf O Hf O O O O O O O Hf O O O O Hf Hf O O O Hf Hf O O Hf Hf O O O Hf O O O O O O O Hf Hf O Hf O O O O O O O O Hf O Hf O Hf Hf O O Hf O Hf O Hf O Hf Hf O P O O O P O O O O O O O O O Nd Nd O O O P O P Nd Nd", "tags": "000101000001100001110101011000110100001110110110101011000011010011101011212221211122111211212222122122212211221122212211112211121211211221221111111111111111111111111111", "positions_angstrom": [[4.517, 4.554, 6.227], [3.075, 4.313, 6.92], [4.161, 9.939, 6.244], [6.985, 8.01, 12.043], [8.043, 7.101, 6.31], [4.418, 0.791, 10.23], [4.951, 3.144, 5.57], [3.866, 0.668, 8.725], [1.1, 3.578, 8.587], [8.564, 9.489, 8.675], [5.426, 1.963, 6.587], [9.42, 0.335, 10.84], [10.028, 5.074, 12.764], [9.339, 2.092, 8.315], [1.422, 2.11, 6.48], [8.844, 5.83, 5.713], [1.598, 0.598, 7.06], [5.415, 4.964, 12.304], [2.236, 10.175, 13.276], [7.543, 8.926, 10.87], [9.036, 8.365, 6.371], [5.816, 3.103, 10.398], [6.899, 2.22, 7.153], [8.936, 6.173, 13.379], [2.257, 0.732, 8.539], [5.262, 4.603, 10.691], [8.164, 10.167, 10.074], [7.51, 6.721, 7.807], [4.508, 1.939, 7.941], [8.569, 0.456, 6.418], [5.396, 7.75, 11.772], [4.141, 7.9, 12.794], [5.689, 4.797, 7.334], [3.056, 4.084, 13.579], [2.621, 10.382, 6.024], [6.006, 6.187, 8.106], [9.541, 4.578, 6.428], [8.461, 1.982, 6.934], [3.603, 4.621, 10.845], [5.818, 5.75, 9.672], [4.739, 8.114, 14.279], [9.264, 9.726, 7.208], [5.818, 1.51, 10.653], [3.757, 4.959, 12.465], [1.624, 3.633, 7.034], [9.605, 10.047, 13.285], [10.23, 0.659, 12.195], [5.227, 0.574, 5.772], [8.18, 5.514, 14.641], [0.638, 4.596, 6.169], [10.166, 2.228, 12.566], [5.017, 7.252, 7.385], [3.259, 6.516, 12.839], [6.019, 9.034, 14.603], [9.304, 4.631, 8.062], [4.519, 5.859, 5.236], [5.155, 7.275, 5.759], [0.322, 10.137, 7.253], [10.493, 1.35, 16.84], [3.231, 9.172, 12.457], [6.736, 7.377, 5.375], [4.699, 1.841, 17.577], [4.384, 8.617, 5.337], [4.37, 9.854, 7.883], [9.857, 7.522, 13.818], [9.709, 3.677, 10.493], [9.455, 3.632, 12.093], [8.979, 3.137, 5.912], [2.852, 0.748, 14.245], [10.008, 3.449, 8.947], [5.984, 1.041, 12.22], [7.947, 3.606, 12.593], [3.744, 3.181, 23.171], [5.671, 4.918, 20.82], [8.987, 1.77, 22.686], [3.746, 1.809, 24.645], [1.997, 4.299, 22.869], [4.076, 3.482, 21.072], [0.245, 3.184, 23.166], [5.49, 4.147, 18.897], [4.233, 5.626, 18.053], [1.005, 9.0, 17.816], [5.493, 1.77, 22.685], [3.742, 7.069, 24.616], [7.744, 10.56, 17.44], [10.282, 3.799, 17.547], [4.202, 6.151, 20.118], [1.999, 9.556, 22.857], [5.46, 9.936, 20.593], [7.272, 6.028, 20.207], [7.245, 4.629, 24.69], [10.333, 2.998, 20.892], [3.741, 4.627, 24.691], [0.248, 8.439, 23.137], [5.493, 5.777, 24.255], [8.993, 4.296, 22.874], [2.771, 4.231, 18.49], [3.75, 9.865, 24.675], [8.997, 0.514, 24.263], [3.764, 2.589, 19.329], [5.492, 4.297, 22.879], [0.247, 4.629, 24.684], [7.247, 8.436, 23.141], [6.795, 8.386, 17.879], [0.244, 7.069, 24.609], [5.49, 7.024, 22.663], [5.343, 9.213, 18.798], [8.599, 1.922, 20.521], [5.502, 9.554, 22.86], [1.997, 7.029, 22.659], [1.557, 5.348, 20.613], [0.631, 6.61, 16.859], [7.242, 1.811, 24.646], [0.249, 9.866, 24.675], [0.246, 1.81, 24.636], [8.928, 7.254, 20.42], [3.749, 8.436, 23.139], [7.242, 7.069, 24.618], [9.696, 10.109, 17.777], [9.722, 5.66, 19.465], [7.224, 8.656, 21.019], [1.417, 3.228, 15.796], [8.989, 7.025, 22.66], [7.251, 9.866, 24.68], [7.212, 3.359, 21.132], [9.521, 3.083, 15.289], [0.412, 8.183, 20.906], [1.996, 5.777, 24.248], [6.992, 3.238, 16.507], [7.242, 3.183, 23.172], [9.849, 0.411, 19.588], [6.714, 1.689, 17.919], [8.994, 5.777, 24.25], [1.809, 2.147, 19.404], [3.612, 8.707, 21.06], [5.5, 0.515, 24.264], [2.0, 1.772, 22.684], [2.337, 7.078, 20.55], [8.997, 9.554, 22.858], [2.0, 0.515, 24.261], [3.793, 4.996, 16.171], [0.807, 4.053, 19.426], [7.683, 3.515, 14.67], [9.712, 9.235, 15.673], [6.264, 1.29, 13.72], [7.101, 8.847, 13.423], [8.212, 2.738, 18.758], [6.107, 6.525, 17.683], [1.632, 7.696, 17.256], [1.284, 0.273, 12.096], [3.899, 0.738, 20.252], [7.926, 6.703, 12.216], [1.216, 9.094, 14.096], [5.626, 2.618, 14.142], [6.736, 0.925, 19.902], [2.6, 7.822, 16.091], [7.712, 1.381, 14.092], [8.713, 8.283, 18.582], [7.939, 4.943, 18.154], [3.621, 2.535, 15.497], [6.634, 8.676, 15.978], [7.045, 0.827, 9.867], [2.534, 7.148, 18.446], [0.062, 2.813, 16.392], [5.566, 0.139, 14.502], [10.182, 8.996, 14.285], [2.022, 5.712, 15.082], [1.692, 10.748, 20.641]]}, "notes_on_the_results": {"known_limit": "Where our DFT code holds a lanthanide's 4f shell in the core, it uses pslibrary's PAW files with an added f projector. That projector was set by agreement with VASP, so a repeat in VASP isn't wholly independent. "}, "run_times": ["melt and quench of 2 cells with the learned potential PET-MAD, 64 runs (168 atoms): 2,090 to 5,038 s each on 4 vCPUs (AMD EPYC, Intel Xeon).", "r²SCAN relaxation in our DFT code, 128 runs (168 atoms): 156 to 801 s each on 16 vCPUs (AMD EPYC, Intel Xeon).", "HSE06 single point in our DFT code, 4 runs (168 atoms): 459 to 855 s each on 16 vCPUs (AMD EPYC, Intel Xeon)."]}